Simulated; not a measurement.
{"formula": "PaPuS3", "space_group": "Pnma", "property": "plasma frequency and Fermi velocity", "method": {"name": "r²SCAN", "program": "The DFT code and BoltzTraP2 26.3.1", "known_error": "In our tests on 28 metals, its plasma frequencies missed the measured ones by 13% in the median and were mostly too high, most of all in the magnets Fe and FeSn, at 1.7 and 2.6 times the measured."}, "notes": ["BoltzTraP2 interpolated the bands from 225 irreducible k-points. The sums over the Fermi surface are at 300 K, without spin–orbit coupling. The plasma frequency is Drude's, unscreened. All electrons are taken to have one mean free path λ, which isn't calculated. Correlations that make electrons heavier are left out.", "In reality an actinide's 5f bands are much changed by spin–orbit coupling and by correlation, which are left out, so these figures are only a rough guide wherever those bands reach the Fermi level.", "These are the figures of the magnetic order that is given, and can change much with that order.", "The remaining notes are on the crystal's structure and ground state.", "Few compounds of Pa have been made, so a missing competing phase is likelier than usual.", "A partly filled 5f shell has several states in r²SCAN, and a calculation can end in one that is up to 0.1 eV per atom above the lowest, with another gap and another ranking of the magnetic orders.", "The ground state's moments on protactinium and plutonium are the spins alone, without the orbital moments that spin–orbit coupling brings. The real moments on protactinium and plutonium, and their order, may be quite different, or they may vanish.", "r²SCAN puts the filled 5f levels of protactinium and plutonium too high and the empty ones too low, which can close a gap, and then makes its magnetic order unreliable.", "r²SCAN can give a metal moments that are too large, or that the real one lacks, and can choose the wrong order."], "caution": "The crystal's structure or ground state is in some doubt; see the notes after the results.", "structure": {"cell": {"a": 7.467, "b": 3.95, "c": 15.247}, "sites": [["Pa", "4c", 0.243, 0.25, 0.0426], ["Pu", "4c", 0.3942, 0.25, 0.7915], ["S", "4c", 0.1228, 0.25, 0.4325], ["S", "4c", 0.3278, 0.25, 0.219], ["S", "4c", 0.4931, 0.25, 0.6004]], "relaxed_in": "r²SCAN", "starting_structure": "a calculated one from the Alexandria database"}, "values": {"plasma_frequency_eV": 0.98, "rms_fermi_velocity_1e5_m_per_s": 1.59, "resistivity_times_mean_free_path_1e-16_ohm_m2": 99.4, "lowest_plasma_frequency_eV": 0.84, "highest_plasma_frequency_eV": 1.08, "resistivity_times_mean_free_path_along_best_axis_1e-16_ohm_m2": 85.3, "resistivity_times_mean_free_path_along_worst_axis_1e-16_ohm_m2": 141, "spin_polarisation_of_current_percent": -15}, "ground_state": {"method": "r²SCAN", "program": "dft", "energy_above_hull_meV_per_atom": 0, "magnetic_order": "ferromagnetic", "kind_of_order_is_decided_in_this_method": false}, "notes_on_the_results": {"notes": ["The plasma frequency is 1.08 eV along b, 1.01 along a and 0.84 along c, with a root mean square of 0.98.", "The resistivity times λ is 85.3 × 10⁻¹⁶ Ω m² along b, 87.7 along a and 141 along c, with a harmonic mean of 99.4.", "The mean plasma frequency is 0.64 eV for the majority spin and 0.74 eV for the minority spin, which add in squares. In these sums the two spins have 0.29 and 0.04 states per eV and atom, with root-mean-square velocities of 1.10 and 3.55 × 10⁵ m/s. With one relaxation time, the current's spin polarisation is 15%, in favour of the minority spin.", "The remaining notes are on the crystal's structure and ground state.", "The magnetic order is undecided, since the lowest states are too close to rank with confidence.", "Spin–orbit coupling takes the ground state's density of states at the Fermi level from 0.43 to 0.74 per eV per atom. So large a change may come from a sharp peak, and is then unreliable."]}, "run_times": {"this_property": ["r²SCAN single point with band energies, 7 runs (20 atoms, 200 k-points, spin-polarised): from 2.9 min (bands at 45 k-points) to 8.8 min (bands at 160 k-points) on 16 vCPUs, summing to 42 min.", "BoltzTraP2, band interpolation and Boltzmann transport, 3 runs (20 atoms, 30 bands): from 5 s (45 irreducible k-points) to 6 s (225 irreducible k-points) on 4 vCPUs, summing to 16 s.", "Together these used 11 vCPU-hours."]}}